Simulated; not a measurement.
{"formula": "La3Rh4Pb13", "space_group": "Pm-3n", "property": "orbital make-up of the electronic states", "method": {"name": "r²SCAN, with Löwdin's projections of the states", "program": "our DFT code", "known_error": "In our tests on 61 crystals, our DFT code and VASP agreed within 0.05 eV on a centre and 1 point on a share nine times in ten, but another choice of orbitals often changes a share by 10 to 60% of itself, and typically moves a centre by 0.1 eV, or by 0.3 for an early metal's d and 0.7 for a metal's p."}, "notes": ["Our DFT code projects the states on free atoms' orbitals, made orthogonal by Löwdin's method, and our own script averages over energy, so counts and shares are approximate.", "A shell's centre is the mean energy of the middle 80% of its filled states, over all its element's atoms, and its marks are the means around their 10% and 90% points. Its count includes its share of the bonds, so a formally empty shell has one too.", "Energies are from the Fermi level, and states are counted down to −12 eV, or −17 for La 5d, Pb 6s and Pb 6p. A shell may have gaps between its marks, so its centre is a mean and needn't be a level. Weight in a distant band can pull a mark far out, and the centre too.", "Densities of states are of both spins, and are converged to about 5%, except beside narrow peaks and in dips. Those at the Fermi level are averaged over about 0.1 eV, so beside a steep edge they take in its tail.", "The rest of the states lies in shells that aren't named, such as most elements' outer s, or in no orbital, as between the atoms. Most metals' empty p shells aren't projected on, so their neighbours' counts and shares take in part of that weight.", "The d shell of La is wide enough to take in part of the neighbours' states, so its weight in the filled states and at the Fermi level can be too high.", "The f shell of La is empty in the free atom, so its count is mixed in from other states, and its weight in the filled states and at the Fermi level depends much on the projection.", "These states are calculated without spin–orbit coupling, which would split Pb 6p."], "structure": {"cell": {"a": 10.115}, "sites": [["La", "6c", 0.25, 0, 0.5], ["Rh", "8e", 0.25, 0.25, 0.25], ["Pb", "2a", 0, 0, 0], ["Pb", "24k", 0, 0.1552, 0.3064]], "relaxed_in": "r²SCAN", "starting_structure": "a calculated one from the Materials Project"}, "values": {"filled_shells": {"La 5d": {"electrons_per_atom": 2.1, "centre_eV": -2.58, "lower_mark_eV": -8.3, "upper_mark_eV": -0.5}, "La 4f": {"electrons_per_atom": 0.2, "centre_eV": -1.42, "lower_mark_eV": -4.5, "upper_mark_eV": -0.3}, "Rh 4d": {"electrons_per_atom": 8.4, "centre_eV": -2.48, "lower_mark_eV": -3.8, "upper_mark_eV": -1.2}, "Pb 6s": {"electrons_per_atom": 1.6, "centre_eV": -8.69, "lower_mark_eV": -10.6, "upper_mark_eV": -4.5}, "Pb 6p": {"electrons_per_atom": 2.4, "centre_eV": -2.7, "lower_mark_eV": -7.0, "upper_mark_eV": -0.7}}, "states_at_the_fermi_level_per_eV_per_atom": 0.37, "mean_states_per_eV_per_atom_in_ranges_from_the_fermi_level": {"−1.5 to 0 eV": 0.6, "−0.3 to 0 eV": 0.35, "0 to 0.3 eV": 0.36, "0 to 1.5 eV": 0.64}, "shares_at_the_fermi_level_percent": {"Pb 6p": 48, "Rh 4d": 20, "La 5d": 14, "Pb 6s": 10, "La 4f": 4, "the rest": 4}, "states_at_the_fermi_level_per_eV_per_atom_of_its_element": {"La 5d": 0.36, "La 4f": 0.087, "Rh 4d": 0.36, "Pb 6s": 0.06, "Pb 6p": 0.27}}, "ground_state": {"method": "r²SCAN", "program": "our DFT code", "energy_above_hull_meV_per_atom": 0, "magnetic_order": "none"}, "notes_on_the_results": {"notes": ["Within 1.5 eV of the Fermi level the density of states, per eV and atom and averaged over about 0.1 eV, is highest (1.68) at the upper end of that range. Within 1.5 eV of the Fermi level it is lowest (0.31) at −0.10 eV."]}, "run_times": {"this_property": ["Our DFT code, r²SCAN single point with density of states (40 atoms, 4×4×4 k-mesh, 7×7×7 k-mesh for the density of states): 1.8 min on 16 vCPUs (Intel Xeon)."]}}